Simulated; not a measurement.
{"formula": "La7Y", "space_group": "Fm-3m", "property": "optical response and colour of a metal", "method": {"name": "r²SCAN", "program": "dft", "known_error": "In our tests on 21 metals, its reflectance near 633 nm missed the measured one by 4 percentage points in the median, but by 19 to 28 in copper, TiN and AuAl₂, and in an earlier test by 38 in VN."}, "notes": ["The spectrum is that of independent particles, without local fields or spin–orbit coupling. The free electrons' damping isn't calculated, but taken as 0.1 eV. The transitions between bands are smeared by 0.1 eV, and their lifetimes, which would smooth peaks and dips, are left out.", "A reflectance is a flat surface's at normal incidence, and the colour is that of its mirror reflection in daylight. They and ε are means over polarisations. The film is free-standing and has that mean ε, and the sunlight is AM1.5G. The sphere is far smaller than the wavelength, and a value for a range is a mean over photon energy.", "r²SCAN misplaces the f levels of La, so the transitions from or to them are unreliable.", "The lowest plasmon is taken as the first energy at which ε₁ rises through zero with an ε₂ under 2, or under 5 if that zero is sharp. The strongest peak of energy loss can lie far higher. Over 8 eV ε₁ often grazes zero, so the plasmon can be many eV wide, and another zero could have counted. Its energy hasn't been tested against measurement."], "structure": {"cell": {"a": 10.539}, "sites": [["La", "4a", 0, 0, 0], ["La", "24d", 0, 0.25, 0.25], ["Y", "4b", 0.5, 0.5, 0.5]], "relaxed_in": "r²SCAN", "starting_structure": "a calculated one from the Alexandria database"}, "values": {"unscreened_plasma_energy_of_free_electrons_eV": 3.23, "lowest_plasmon_eV": 9.46, "interband_onset_eV": null, "reflectance_percent": {"450 nm": 71, "550 nm": 73, "633 nm": 69, "650 nm": 69}, "permittivity_at_633_nm": {"ε1": -14, "ε2": 22}, "interband_ε2": {"0.5 eV": 107, "0.75 eV": 72, "1 eV": 58, "1.25 eV": 42, "1.5 eV": 30, "2 eV": 21, "3 eV": 7.9, "5 eV": 2.8}, "plasmonic_quality_−ε1/ε2_at_633_nm": 0.64, "colour_CIELAB": {"L*": 88, "a*": -1, "b*": 1, "C*": 1}, "sunlight_absorbed_by_an_opaque_piece_percent": 27, "daylight_through_a_10_nm_film_percent": 21, "absorption_of_a_small_sphere_in_water_um2_per_um3": {"400 to 700 nm": 14, "700 to 1350 nm": 3.3}, "mean_interband_ε2_from_800_to_2500_nm": 58}, "ground_state": {"method": "r²SCAN", "program": "dft", "energy_above_hull_meV_per_atom": 16, "magnetic_order": "none"}, "notes_on_the_results": {"notes": ["With the transitions between bands, the lowest plasmon lies at 9.46 eV, where the mean ε₁ rises through zero and ε₂, with the free electrons' part, is 0.59.", "The mean ε₂ of the transitions between bands is already over 1 at 0.3 eV, the lowest energy that is looked at, so no onset is given. A clear window, in which it stays under 1 just above the plasmon, is looked for only where the plasmon lies under 5 eV.", "The absorption of a small sphere of it in water has no strong, clear peak between 0.5 and 5 eV, but rises to 177 μm² per μm³ by 5 eV. The sphere's plasmon needs ε₁ near −3.5 and a small ε₂.", "The remaining notes are on the crystal's structure and ground state.", "An estimate puts this formula's other structure higher. It rests on a stored DFT result in the DFT code's r²SCAN+rVV10, shifted by a fit to the scale of the DFT code's r²SCAN. Only the shift depends on a structure that a learned potential relaxed."]}, "run_times": {"this_property": ["r²SCAN single point with independent-particle optics (8 atoms, 6×6×6 k-mesh, 213 bands, k·p interpolation between the k-points): 1.9 min on 4 vCPUs (AMD EPYC)."]}}